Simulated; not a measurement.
{"material": "LaScO₃/PbHf₀.₂₅Sn₀.₇₅O₃ on PrScO₃(001)", "family": "junctions of perovskite oxides", "design": {"substrate": "PrScO3", "face": "001", "first": "LaScO3", "second": "PbHf0.25Sn0.75O3"}, "junction": "LaScO₃/PbHf₀.₂₅Sn₀.₇₅O₃ on PrScO₃(001)", "structure": "perovskite", "substrate": "PrScO₃", "face": "(001)", "method": {"program": "dft", "version": "0.2.0 for most permittivities and relaxations of superlattices", "settings": "PAW at 520 eV. Each layer is relaxed in r²SCAN as a strained bulk crystal. Its band edges are those of a dielectric-dependent hybrid, which is PBE0 with its share of exact exchange set once to the inverse of the layer's electronic permittivity in r²SCAN. r²SCAN adds the shifts from a finer k-mesh and from spin–orbit coupling. The potentials at the atoms of an r²SCAN superlattice line up the two layers, whose middles are held while the interfaces relax, and the barriers are the mean of its two interfaces'."}, "check_against_measurements": {"summary": "The barrier for holes was compared with five measured junctions (Schafranek et al., 2011; Treske et al., 2015; Baniecki et al., 2017; Kim et al., 2019; Hoffmann et al., 2026), which are too few for a verdict. Two of the five are photoemission values that their authors think 0.3 and 0.4 eV too small, and two more junctions were left out since laboratories disagree. Its mean error was 0.58 eV in a value, more than the measured values' mean size of 0.34 eV, and 0.43 eV in a change between two junctions, which beats predicting no change (0.73 eV) only through one of the five. Two barriers calculated as 1.1 eV were measured as 0.16 and 0.30 eV, and one calculated as −0.54 eV as 0.15 eV. HSE06, which hadn't been chosen beforehand, did better on the same five, with 0.37 eV in a value and 0.16 eV in a change. The barrier for electrons did worse than predicting no change, with a mean error of 1.2 eV on six junctions, whose values were derived from valence offsets and gaps, or from tunnelling fits that their authors call underestimates (Kim et al., 2017 and 2019; Cho et al., 2021). Alloys and the gaps are unchecked.", "properties": {"barrier for holes": {"bar": "missed, with too few cases, an error in a change of 0.43 eV, against a bar of 0.35 and 0.73 for predicting no change, and an error in a value of 0.58 eV, against a bar of 0.17", "least_change_taken_as_resolved": "0.75 eV"}}, "failed": {"barrier for electrons": "an error in a change of 0.83 eV, against a bar of 0.13 and 0.27 for predicting no change"}}, "warnings": "An alloy is one small ordered cell, the interfaces are undoped, and the atoms don't vibrate. Whether a layer could be grown, or would relax its strain, separate or take another structure, is untested. Each bulk layer keeps a centre of inversion, so a ferroelectric is calculated unpolarised. The superlattice's free planes can polarise. In five junctions with a titanate, barring their moves in the plane changed the r²SCAN line-up by up to 0.05 eV. Relaxed in the DFT code's r²SCAN, eleven alloys' lattice constants lay from 0.1% below to 0.8% above the interpolated ones, so an alloy's strains can be out by that much. Two B cations in equal amounts are in rock-salt order, whose gap may be far from a random alloy's. The layers share an AO plane at one interface and a BO₂ plane at the other, and the barriers are the mean of the two. Those planes leave no charge even where the cations' valences differ, so any electron gas is left out.", "definitions": "The barrier for electrons is the second layer's conduction edge less the first's, and that for holes is the first's valence edge less the second's. Of the four methods, the last is the result, and the only one that the check against measurements speaks of. The substrate only sets the lattice in the plane. Strain is positive under tension, against a lattice that in an alloy is interpolated linearly between calculated ones.", "barriers_from_the_first_layer_into_the_second_eV": {"r²SCAN": {"electrons": -1.37, "holes": -0.109}, "HSE06": {"electrons": -1.9, "holes": -0.31}, "dielectric-dependent hybrid": {"electrons": -1.952, "holes": -0.465}, "that hybrid with spin–orbit coupling": {"electrons": -2.3, "holes": -0.447}}, "calculated_alignment": "straddling (type I)", "layers": [{"material": "LaScO₃", "is_an_ordered_model_of_an_alloy": false, "strains_along_the_cell_vectors_in_the_plane_percent": [-0.44, -0.44], "principal_strains_in_the_plane_percent": [-0.44, -0.44], "strain_along_the_growth_percent": 0.24, "mean_bonds_A": {"Sc–O": 2.1}, "mean_B_O_B_angles_degrees": {"in the plane": 149.2, "across the plane": 148.1}, "electronic_permittivity_r2scan": 4.64, "share_of_exact_exchange": 0.216, "orbitals_of_the_edges_r2scan": {"valence": {"O 2p": 0.96, "La 5p": 0.011, "La 5d": 0.019, "La 4f": 0.006}, "conduction": {"O 2p": 0.023, "Sc 3d": 0.63, "La 5d": 0.101, "La 4f": 0.246}}, "gap_eV": {"r²SCAN": 4.45, "HSE06": 5.788, "dielectric-dependent hybrid": 6.184, "that hybrid with spin–orbit coupling": 6.182}, "structure_before_relaxing_A": {"symbols": ["O", "O", "O", "O", "O", "O", "O", "O", "O", "O", "O", "O", "Sc", "Sc", "Sc", "Sc", "La", "La", "La", "La"], "cell": [[5.708, 0.0, 0.0], [0.0, 5.708, 0.0], [0.0, 0.0, 8.128286]], "positions": [[1.2843, 1.5697, -0.203224], [4.1383, 1.2843, 0.203224], [1.5697, 4.4237, -0.203224], [4.4237, 4.1383, 0.203224], [0.285376, 0.0, 2.032071], [2.568624, 2.854, 2.032071], [1.2843, 1.5697, 4.267367], [4.1383, 1.2843, 3.860918], [1.5697, 4.4237, 4.267367], [4.4237, 4.1383, 3.860918], [-0.285376, 0.0, 6.096214], [3.139376, 2.854, 6.096214], [0.0, 0.0, 0.0], [2.854, 2.854, 0.0], [0.0, 0.0, 4.064143], [2.854, 2.854, 4.064143], [2.854, 0.0, 2.032071], [0.0, 2.854, 2.032071], [2.854, 0.0, 6.096214], [0.0, 2.854, 6.096214]]}, "structure_after_relaxing_A": {"symbols": ["O", "O", "O", "O", "O", "O", "O", "O", "O", "O", "O", "O", "Sc", "Sc", "Sc", "Sc", "La", "La", "La", "La"], "cell": [[5.708, 0.0, 0.0], [0.0, 5.708, 0.0], [0.0, 0.0, 8.126679]], "positions": [[1.174889, 1.684904, 7.70245], [4.028889, 1.169096, 0.424229], [1.679111, 4.538904, 7.70245], [4.533111, 4.023096, 0.424229], [0.555713, 0.16863, 2.03167], [2.298287, 3.02263, 2.03167], [1.174889, 1.684904, 4.487568], [4.028889, 1.169096, 3.639111], [1.679111, 4.538904, 4.487568], [4.533111, 4.023096, 3.639111], [5.152287, -0.16863, 6.095009], [3.409713, 2.68537, 6.095009], [0.0, -0.0, -0.0], [2.854, 2.854, -0.0], [0.0, -0.0, 4.063339], [2.854, 2.854, 4.063339], [2.910232, -0.225683, 2.03167], [-0.056232, 2.628317, 2.03167], [2.797768, 0.225683, 6.095009], [0.056232, 3.079683, 6.095009]]}}, {"material": "PbHf₀.₂₅Sn₀.₇₅O₃", "is_an_ordered_model_of_an_alloy": true, "strains_along_the_cell_vectors_in_the_plane_percent": [-1.13, -1.13], "principal_strains_in_the_plane_percent": [-1.13, -1.13], "strain_along_the_growth_percent": 1.35, "mean_bonds_A": {"Hf–O": 2.072, "Sn–O": 2.062}, "mean_B_O_B_angles_degrees": {"in the plane": 159.1, "across the plane": 164.6}, "electronic_permittivity_r2scan": 5.56, "share_of_exact_exchange": 0.18, "orbitals_of_the_edges_r2scan": {"valence": {"O 2s": 0.006, "O 2p": 0.709, "Sn 5p": 0.01, "Pb 6s": 0.266, "Pb 6p": 0.008}, "conduction": {"O 2s": 0.137, "O 2p": 0.061, "Hf 5d": 0.015, "Pb 6p": 0.783}}, "gap_eV": {"r²SCAN": 2.971, "HSE06": 3.577, "dielectric-dependent hybrid": 3.766, "that hybrid with spin–orbit coupling": 3.435}, "structure_before_relaxing_A": {"symbols": ["O", "O", "O", "O", "O", "O", "O", "O", "O", "O", "O", "O", "Hf", "Sn", "Sn", "Sn", "Pb", "Pb", "Pb", "Pb"], "cell": [[5.708, 0.0, 0.0], [0.0, 5.708, 0.0], [0.0, 0.0, 8.219654]], "positions": [[1.2843, 1.5697, -0.205498], [4.1383, 1.2843, 0.205498], [1.5697, 4.4237, -0.205498], [4.4237, 4.1383, 0.205498], [0.285391, 0.0, 2.054914], [2.568609, 2.854, 2.054914], [1.5697, 1.2843, 4.315325], [4.4237, 1.5697, 3.904329], [1.2843, 4.1383, 4.315325], [4.1383, 4.4237, 3.904329], [-0.285391, 0.0, 6.164741], [3.139391, 2.854, 6.164741], [0.0, 0.0, 0.0], [2.854, 2.854, 0.0], [0.0, 0.0, 4.109827], [2.854, 2.854, 4.109827], [2.854, 0.0, 2.054914], [0.0, 2.854, 2.054914], [2.854, 0.0, 6.164741], [0.0, 2.854, 6.164741]]}, "structure_after_relaxing_A": {"symbols": ["O", "O", "O", "O", "O", "O", "O", "O", "O", "O", "O", "O", "Hf", "Sn", "Sn", "Sn", "Pb", "Pb", "Pb", "Pb"], "cell": [[5.708, 0.0, 0.0], [0.0, 5.708, 0.0], [0.040444, -0.042822, 8.274202]], "positions": [[1.269799, 1.597555, 8.078167], [4.046207, 1.210558, 0.00266], [1.702237, 4.454621, 8.271542], [4.478644, 4.067623, 0.196034], [0.191274, 0.161717, 2.08694], [2.643261, 2.626306, 2.084017], [1.709175, 1.14667, 4.345689], [4.582292, 1.688672, 4.133196], [1.166152, 3.976506, 4.141006], [4.039268, 4.518508, 3.928513], [5.55717, -0.204538, 6.187261], [3.105182, 3.038873, 6.190185], [-0.0, -0.0, -0.0], [2.854, 2.854, 0.0], [0.020222, -0.021411, 4.137101], [2.874222, 2.832589, 4.137101], [2.813671, 0.05536, 2.043152], [0.069681, 2.804524, 2.110675], [2.934772, -0.098181, 6.23105], [-0.029238, 2.860654, 6.163526]]}}], "superlattice": {"thicknesses_A": {"LaScO₃": 22.3, "PbHf₀.₂₅Sn₀.₇₅O₃": 26.9}, "atoms_held": [1, 3, 6, 8, 11, 14, 17, 20, 23, 26, 29, 31, 34, 36, 39, 42, 45, 48, 51, 53, 56, 59, 63, 66, 70, 73, 76, 79, 82, 85, 89, 92, 95, 98, 102, 105, 108, 111, 115, 118], "structure_before_relaxing_A": {"symbols": ["O", "O", "O", "O", "O", "O", "O", "O", "O", "O", "O", "O", "O", "O", "O", "O", "O", "O", "O", "O", "O", "O", "O", "O", "O", "O", "O", "O", "O", "O", "O", "O", "O", "Sc", "Sc", "Sc", "Sc", "Sc", "Sc", "Sc", "Sc", "Sc", "Sc", "Sc", "La", "La", "La", "La", "La", "La", "La", "La", "La", "La", "La", "O", "O", "O", "O", "O", "O", "O", "O", "O", "O", "O", "O", "O", "O", "O", "O", "O", "O", "O", "O", "O", "O", "O", "O", "O", "O", "O", "O", "O", "O", "O", "O", "O", "O", "O", "O", "O", "O", "O", "Hf", "Hf", "Hf", "Sn", "Sn", "Sn", "Sn", "Sn", "Sn", "Sn", "Sn", "Sn", "Sn", "Pb", "Pb", "Pb", "Pb", "Pb", "Pb", "Pb", "Pb", "Pb", "Pb", "Pb", "Pb", "Pb"], "cell": [[5.708, 0.0, 0.0], [0.0, 5.708, 0.0], [0.131443, -0.139172, 49.239524]], "positions": [[1.306332, 1.545733, 48.815295], [1.174889, 1.684904, 7.70245], [1.174889, 1.684904, 15.829129], [4.028889, 1.169096, 8.550908], [4.028889, 1.169096, 16.677587], [1.810554, 4.399732, 48.815295], [1.679111, 4.538904, 7.70245], [1.679111, 4.538904, 15.829129], [4.533111, 4.023096, 8.550908], [4.533111, 4.023096, 16.677587], [0.555713, 0.16863, 2.03167], [0.555713, 0.16863, 10.158349], [0.555713, 0.16863, 18.285028], [2.298287, 3.02263, 2.03167], [2.298287, 3.02263, 10.158349], [2.298287, 3.02263, 18.285028], [1.174889, 1.684904, 4.487568], [1.174889, 1.684904, 12.614247], [1.174889, 1.684904, 20.740926], [4.028889, 1.169096, 3.639111], [4.028889, 1.169096, 11.76579], [4.028889, 1.169096, 19.892469], [1.679111, 4.538904, 4.487568], [1.679111, 4.538904, 12.614247], [1.679111, 4.538904, 20.740926], [4.533111, 4.023096, 3.639111], [4.533111, 4.023096, 11.76579], [4.533111, 4.023096, 19.892469], [5.152287, 5.53937, 6.095009], [5.152287, 5.53937, 14.221688], [3.409713, 2.68537, 6.095009], [3.409713, 2.68537, 14.221688], [3.409713, 2.68537, 22.348367], [0.0, 0.0, 0.0], [5.708, 0.0, 8.126679], [5.708, 0.0, 16.253358], [2.854, 2.854, 8.126679], [2.854, 2.854, 16.253358], [5.708, 0.0, 4.063339], [5.708, 0.0, 12.190018], [5.708, 0.0, 20.316697], [2.854, 2.854, 4.063339], [2.854, 2.854, 12.190018], [2.854, 2.854, 20.316697], [2.910232, 5.482317, 2.03167], [2.910232, 5.482317, 10.158349], [2.910232, 5.482317, 18.285028], [5.651768, 2.628317, 2.03167], [5.651768, 2.628317, 10.158349], [5.651768, 2.628317, 18.285028], [2.797768, 0.225683, 6.095009], [2.797768, 0.225683, 14.221688], [0.056232, 3.079683, 6.095009], [0.056232, 3.079683, 14.221688], [5.764232, 3.079683, 22.348367], [1.239466, 1.629671, 24.220883], [1.27991, 1.586849, 32.495085], [1.320354, 1.544027, 40.769287], [4.056318, 1.199852, 24.419578], [4.096762, 1.15703, 32.69378], [4.137206, 1.114208, 40.967982], [4.046207, 1.210558, 0.00266], [1.671904, 4.486737, 24.414258], [1.712348, 4.443915, 32.68846], [1.752792, 4.401093, 40.962662], [4.488755, 4.056917, 24.612952], [4.529199, 4.014095, 32.887154], [4.569643, 3.971273, 41.161356], [4.478644, 4.067623, 0.196034], [0.201385, 0.151011, 26.503858], [0.241829, 0.108189, 34.77806], [0.282273, 0.065367, 43.052262], [2.653372, 2.6156, 26.500935], [2.693816, 2.572778, 34.775137], [2.73426, 2.529956, 43.049339], [1.719286, 1.135964, 28.762607], [1.75973, 1.093142, 37.036809], [1.800174, 1.05032, 45.311011], [4.592403, 1.677966, 28.550114], [4.632847, 1.635144, 36.824316], [4.673291, 1.592322, 45.098518], [1.176263, 3.9658, 28.557924], [1.216707, 3.922978, 36.832126], [1.257151, 3.880156, 45.106328], [4.049379, 4.507802, 28.345431], [4.089823, 4.46498, 36.619633], [4.130267, 4.422158, 44.893835], [5.526837, 5.535578, 22.329977], [5.567281, 5.492756, 30.604179], [5.607725, 5.449934, 38.878381], [5.648169, 5.407112, 47.152583], [3.115293, 3.028167, 30.607103], [3.155737, 2.985345, 38.881305], [3.196181, 2.942523, 47.155507], [5.718111, -0.010706, 24.416918], [5.758555, -0.053528, 32.69112], [5.798999, -0.09635, 40.965322], [2.864111, 2.843294, 24.416918], [2.904555, 2.800472, 32.69112], [2.944999, 2.75765, 40.965322], [2.854, 2.854, 0.0], [5.738333, -0.032117, 28.554019], [5.778777, -0.074939, 36.828221], [5.819221, -0.117761, 45.102423], [2.884333, 2.821883, 28.554019], [2.924777, 2.779061, 36.828221], [2.965221, 2.736239, 45.102423], [2.823782, 0.044654, 26.46007], [2.864226, 0.001832, 34.734272], [2.90467, -0.04099, 43.008474], [0.079792, 2.793818, 26.527593], [0.120236, 2.750996, 34.801795], [0.16068, 2.708174, 43.075997], [2.904439, 5.641935, 22.373766], [2.944883, 5.599113, 30.647968], [2.985327, 5.556291, 38.92217], [3.025771, 5.513469, 47.196372], [5.688873, 2.849948, 30.580444], [5.729317, 2.807126, 38.854646], [5.769761, 2.764304, 47.128848]]}, "structure_after_relaxing_A": {"symbols": ["O", "O", "O", "O", "O", "O", "O", "O", "O", "O", "O", "O", "O", "O", "O", "O", "O", "O", "O", "O", "O", "O", "O", "O", "O", "O", "O", "O", "O", "O", "O", "O", "O", "Sc", "Sc", "Sc", "Sc", "Sc", "Sc", "Sc", "Sc", "Sc", "Sc", "Sc", "La", "La", "La", "La", "La", "La", "La", "La", "La", "La", "La", "O", "O", "O", "O", "O", "O", "O", "O", "O", "O", "O", "O", "O", "O", "O", "O", "O", "O", "O", "O", "O", "O", "O", "O", "O", "O", "O", "O", "O", "O", "O", "O", "O", "O", "O", "O", "O", "O", "O", "Hf", "Hf", "Hf", "Sn", "Sn", "Sn", "Sn", "Sn", "Sn", "Sn", "Sn", "Sn", "Sn", "Pb", "Pb", "Pb", "Pb", "Pb", "Pb", "Pb", "Pb", "Pb", "Pb", "Pb", "Pb", "Pb"], "cell": [[5.708, 0.0, 0.0], [0.0, 5.708, 0.0], [0.131443, -0.139172, 49.239524]], "positions": [[1.292912, 1.568399, 49.04747], [1.174889, 1.684904, 7.70245], [1.173346, 1.686755, 15.825511], [4.028889, 1.169096, 8.550908], [4.022871, 1.161438, 16.671497], [1.845577, 4.412167, 49.076279], [1.679111, 4.538904, 7.70245], [1.680843, 4.539526, 15.832869], [4.533111, 4.023096, 8.550908], [4.534005, 4.024143, 16.682758], [0.482154, 0.148567, 2.038696], [0.555713, 0.16863, 10.158349], [0.547324, 0.168153, 18.278948], [2.348391, 2.967232, 2.040077], [2.298287, 3.02263, 10.158349], [2.322799, 3.011261, 18.281285], [1.16171, 1.692253, 4.470323], [1.174889, 1.684904, 12.614247], [1.075759, 1.773179, 20.643982], [4.011817, 1.157803, 3.655639], [4.028889, 1.169096, 11.76579], [4.02672, 1.173541, 19.888894], [1.690376, 4.549292, 4.455481], [1.679111, 4.538904, 12.614247], [1.65757, 4.520684, 20.63281], [4.541386, 4.004513, 3.661022], [4.533111, 4.023096, 11.76579], [4.536644, 4.017879, 19.957042], [5.151786, 5.535031, 6.098352], [5.152287, 5.53937, 14.221688], [3.404974, 2.682598, 6.097881], [3.409713, 2.68537, 14.221688], [3.333652, 2.886953, 22.38672], [0.028127, -0.040914, -0.032333], [5.708, -0.0, 8.126679], [5.704217, 0.003505, 16.251795], [2.854, 2.854, 8.126679], [2.859191, 2.849374, 16.252956], [5.689166, -0.005044, 4.063946], [5.708, 0.0, 12.190018], [5.719446, 0.011985, 20.30006], [2.864439, 2.853393, 4.078238], [2.854, 2.854, 12.190018], [2.836673, 2.820502, 20.314445], [2.863165, 5.508684, 2.029911], [2.910232, 5.482317, 10.158349], [2.904271, 5.468459, 18.285886], [5.650647, 2.621226, 2.029158], [5.651768, 2.628317, 10.158349], [5.661377, 2.63825, 18.302173], [2.795122, 0.222805, 6.093662], [2.797768, 0.225683, 14.221688], [0.054014, 3.077038, 6.094417], [0.056232, 3.079683, 14.221688], [5.750631, 3.07031, 22.297569], [1.217153, 1.686566, 24.100594], [1.27991, 1.586849, 32.495085], [1.321206, 1.549804, 40.770905], [4.105781, 1.26835, 24.665078], [4.096762, 1.15703, 32.69378], [4.144943, 1.121605, 40.991844], [4.058265, 1.257652, 0.398132], [1.588575, 4.429278, 24.133425], [1.712348, 4.443915, 32.68846], [1.768802, 4.41714, 40.930143], [4.494163, 4.090578, 24.672876], [4.529199, 4.014095, 32.887154], [4.576706, 3.971532, 41.154873], [4.436111, 4.077639, 0.428585], [0.31635, -0.008609, 26.512164], [0.241829, 0.108189, 34.77806], [0.321882, 0.01596, 43.051797], [2.558114, 2.763578, 26.490207], [2.693816, 2.572778, 34.775137], [2.702821, 2.57162, 43.045262], [1.738105, 1.128156, 28.746039], [1.75973, 1.093142, 37.036809], [1.763372, 1.09793, 45.332577], [4.560845, 1.651634, 28.470698], [4.632847, 1.635144, 36.824316], [4.661965, 1.589585, 44.952334], [1.173967, 3.967789, 28.670341], [1.216707, 3.922978, 36.832126], [1.300126, 3.921626, 45.188416], [4.067168, 4.496023, 28.3297], [4.089823, 4.46498, 36.619633], [4.118085, 4.431053, 44.908126], [5.362197, 5.56158, 22.396372], [5.541753, 5.522371, 30.604255], [5.607725, 5.449934, 38.878381], [5.524599, 5.671857, 47.135274], [3.139857, 3.003821, 30.604472], [3.155737, 2.985345, 38.881305], [3.290859, 2.811851, 47.170019], [5.696793, 0.047924, 24.422125], [5.758555, -0.053528, 32.69112], [5.804743, -0.095435, 40.967636], [2.886625, 2.868837, 24.407378], [2.904555, 2.800472, 32.69112], [2.945945, 2.764252, 40.96671], [2.821566, 2.843118, -0.011881], [5.752865, -0.022876, 28.55432], [5.778777, -0.074939, 36.828221], [5.807805, -0.126265, 45.105364], [2.869773, 2.831303, 28.547532], [2.924777, 2.779061, 36.828221], [2.981458, 2.73916, 45.101615], [2.853488, 0.051036, 26.521009], [2.864226, 0.001832, 34.734272], [2.906281, -0.03056, 43.005698], [0.039379, 2.910016, 26.518285], [0.120236, 2.750996, 34.801795], [0.167936, 2.720251, 43.067757], [2.831258, 5.751963, 22.261373], [2.947793, 5.605927, 30.656181], [2.985327, 5.556291, 38.92217], [3.014386, 5.490775, 47.150869], [5.678158, 2.851993, 30.591168], [5.729317, 2.807126, 38.854646], [5.832429, 2.55686, 47.118298]]}}, "run_times": ["r²SCAN relaxation of a strained layer in the DFT code, 4 runs (20 atoms): 29 to 76 s each on 16 vCPUs (AMD EPYC).", "r²SCAN bands and permittivity of a strained layer in the DFT code, 2 runs (20 atoms): 74 to 157 s each on 16 vCPUs (AMD EPYC).", "r²SCAN, HSE06, dielectric-dependent hybrid and spin–orbit levels of a strained layer in the DFT code, 2 runs (20 atoms): 205 to 341 s each on 16 vCPUs (AMD EPYC, Intel Xeon).", "r²SCAN relaxation of the superlattice (120 atoms): 377 s on 16 vCPUs (Intel Xeon)."]}